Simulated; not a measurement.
{"material": "amorphous Mo₇₅Au₂₀W₅", "family": "amorphous metals", "design": {"base": "Mo", "second": "Au", "second_percent": 20, "third": "W", "third_percent": 5, "fourth": null, "fourth_percent": 0}, "nominal_atomic_percent": {"Au": 20.0, "Mo": 75.0, "W": 5.0}, "method": "One cell of this glass, which learned potentials quenched from the melt and DFT then relaxed. One cell's values scatter about the glass's. So fast a quench leaves more disorder than a real glass has, and the composition may really crystallise or unmix. VASP then calculated the cells in r²SCAN at one k-point, without spin. A cell counts as relaxed if no force is over 0.15 eV/Å. For the moduli, our DFT code relaxed the atoms of this cell further, to a tolerance of 0.01 eV/Å, in r²SCAN at one k-point, at VASP's volume and with spin treated as in VASP. No atom moved by more than 0.04 Å. Our DFT code then relaxed the atoms again under each of six strains, at ±1%. A cell gives no moduli if an atom then moves by over 0.15 Å. One k-point is coarse for a metal, so a finer mesh could move the moduli either way. The moduli are Voigt's averages, an upper bound. Neighbours are counted within the mean of their solid-angle shells, and their means are over the atoms. The mean bond length averages each kind of bond's median. The formation energy is from the elements' crystals and molecules, whose runs had their own cutoff and k-meshes, with no correction.", "check_against_measurements": {"summary": "Against measurements on amorphous metals, this method's mean error, and its root-mean-square error in a change, were: density 3% high and 9% (31 cases); Young's modulus 9% low and 17% (58 cases, and 2 with no value). Over amorphous materials of all sorts, they were 1% high and 2% for 50 bond lengths, and 1% high and 13% for 53 coordination numbers. No formation energy or thermal conductivity was compared. Magnetisations were compared almost only for alloys rich in Fe, Co and Ni. The spins start parallel, so a dilute alloy can keep a moment here and really be no ferromagnet, as Co₄₅Y₅₅ did, with 0.12 T. Moduli for which DFT relaxed the atoms under strain, as here, weren't compared with measurements. In those that were, a learned potential proposed how the atoms shift, which relaxes them less fully, and so gives stiffer values. So this record's method is probably further below measured moduli, on average, than that comparison shows.", "properties": {"density": {"bar": "missed, with an error in a change of 9%, against a bar of 5.5% and 80% for predicting no change", "least_change_taken_as_resolved": "10%"}, "Young's modulus": {"bar": "unchecked", "least_change_taken_as_resolved": "22%"}}}, "caution": "Some of these results are doubtful; see the notes after them.", "atoms_in_the_cell": {"Au": 20, "Mo": 75, "W": 5}, "density_g_per_cm3": 12.173, "youngs_modulus_gpa": 131.553, "mean_coordination": 12.5, "mean_bond_length_angstrom": 2.862, "formation_energy_ev_per_atom": 0.352, "bulk_modulus_gpa": 211.492, "shear_modulus_gpa": 47.107, "failures": [], "structure_from_the_learned_potential": {"cubic_cell_side_angstrom": 11.828, "positions_angstrom": {"Au": [[3.234, 5.27, 0.07], [7.184, 2.833, 6.137], [8.106, 0.092, 1.172], [9.126, 1.093, 10.627], [4.172, 0.138, 10.781], [5.894, 4.617, 7.881], [3.521, 3.304, 7.132], [1.341, 3.67, 2.246], [7.808, 9.148, 2.314], [10.184, 7.533, 8.696], [9.625, 1.422, 5.4], [6.94, 3.675, 3.343], [8.059, 5.539, 1.411], [6.743, 9.332, 4.926], [9.679, 2.48, 2.895], [10.192, 10.964, 3.779], [0.397, 11.538, 1.801], [8.602, 5.383, 8.374], [7.394, 0.574, 3.835], [4.491, 6.261, 2.417]], "Mo": [[4.938, 2.018, 4.702], [2.7, 2.047, 9.377], [5.725, 4.269, 0.822], [10.649, 6.285, 6.249], [3.72, 8.165, 0.517], [5.891, 0.048, 6.078], [11.592, 2.417, 9.647], [0.024, 6.337, 10.997], [7.795, 5.492, 5.687], [0.912, 3.791, 11.376], [3.454, 2.45, 0.452], [10.128, 9.993, 1.074], [1.704, 10.725, 4.208], [2.71, 1.098, 2.738], [9.024, 10.569, 6.308], [10.159, 7.479, 1.482], [6.96, 6.707, 3.741], [4.108, 3.589, 2.794], [5.112, 8.938, 2.682], [6.106, 7.125, 6.975], [0.773, 2.455, 7.033], [6.232, 7.315, 0.309], [2.564, 8.336, 3.124], [6.71, 11.291, 9.7], [9.359, 5.217, 3.756], [2.457, 7.345, 10.169], [10.728, 4.772, 1.355], [5.762, 10.492, 0.768], [3.248, 10.776, 1.254], [7.655, 2.748, 9.071], [4.027, 11.163, 8.217], [4.723, 11.362, 3.568], [10.198, 3.598, 6.87], [5.351, 1.531, 8.203], [4.655, 3.592, 10.1], [1.306, 0.207, 8.615], [11.392, 11.441, 10.776], [4.952, 6.444, 9.972], [11.188, 2.104, 0.606], [1.006, 7.498, 8.133], [6.307, 1.85, 11.128], [1.069, 9.017, 0.618], [1.13, 5.087, 6.414], [7.957, 0.63, 7.573], [3.812, 8.488, 7.917], [2.319, 2.945, 4.787], [2.497, 5.489, 4.226], [0.066, 8.895, 3.074], [1.803, 7.823, 5.597], [6.363, 9.892, 7.627], [0.017, 6.419, 3.823], [8.026, 9.164, 11.403], [2.108, 4.722, 9.207], [7.153, 7.998, 9.32], [8.526, 8.1, 6.743], [10.387, 0.769, 8.122], [9.229, 7.9, 4.288], [8.991, 10.213, 9.063], [11.379, 4.915, 8.755], [11.488, 3.901, 4.583], [8.006, 2.866, 0.761], [4.935, 9.344, 10.362], [9.04, 6.752, 11.045], [2.889, 0.64, 5.942], [1.193, 6.532, 1.408], [2.068, 9.857, 10.068], [11.374, 9.988, 8.227], [4.968, 4.857, 5.078], [11.252, 8.94, 5.675], [4.504, 7.38, 5.02], [9.686, 4.04, 10.86], [4.004, 9.862, 5.533], [3.493, 6.058, 7.261], [1.782, 9.967, 7.036], [1.595, 0.87, 11.514]], "W": [[5.522, 1.426, 1.863], [11.788, 11.676, 6.071], [0.38, 1.375, 4.016], [7.034, 4.904, 10.565], [10.962, 8.932, 10.801]]}}, "structure_relaxed_by_dft": {"cubic_cell_side_angstrom": 11.803, "positions_angstrom": {"Au": [[3.199, 5.305, 0.066], [7.096, 2.749, 6.119], [8.167, 0.097, 1.188], [8.95, 0.827, 10.498], [4.145, 0.201, 10.877], [5.968, 4.549, 7.934], [3.615, 3.269, 7.089], [1.353, 3.289, 2.205], [7.772, 9.037, 2.18], [10.109, 7.648, 8.493], [9.53, 1.37, 5.428], [6.948, 3.624, 3.217], [8.116, 5.661, 1.361], [6.733, 9.436, 4.779], [9.619, 2.336, 2.949], [10.027, 10.82, 3.761], [0.319, 11.434, 1.828], [8.579, 5.49, 8.33], [7.376, 0.554, 3.82], [4.542, 6.241, 2.369]], "Mo": [[4.872, 2.029, 4.577], [2.728, 2.029, 9.362], [5.699, 4.303, 0.731], [10.547, 6.194, 6.188], [3.69, 8.129, 0.508], [5.722, 0.118, 6.097], [11.417, 2.454, 9.697], [0.224, 6.256, 11.052], [7.782, 5.361, 5.642], [0.939, 3.714, 11.379], [3.467, 2.486, 0.451], [10.178, 9.668, 1.021], [1.758, 10.645, 4.253], [2.724, 0.967, 2.797], [8.871, 10.583, 6.355], [10.399, 7.197, 1.406], [6.935, 6.683, 3.772], [4.092, 3.625, 2.741], [5.054, 8.951, 2.629], [6.018, 7.037, 6.911], [0.792, 2.52, 7.175], [6.263, 7.446, 0.245], [2.551, 8.206, 3.118], [6.557, 11.266, 9.677], [9.358, 5.093, 3.734], [2.49, 7.403, 10.135], [10.813, 4.518, 1.581], [5.734, 10.479, 0.75], [3.15, 10.715, 1.273], [7.916, 2.953, 9.185], [3.979, 11.289, 8.208], [4.753, 11.403, 3.541], [10.163, 3.571, 6.851], [5.486, 1.634, 8.436], [4.463, 3.748, 10.04], [1.214, 0.264, 8.696], [11.295, 11.358, 10.811], [4.939, 6.443, 9.918], [10.856, 1.968, 0.53], [0.993, 7.518, 8.165], [6.369, 1.989, 11.062], [1.163, 8.916, 0.729], [1.136, 5.13, 6.503], [7.849, 0.688, 7.726], [3.824, 8.476, 7.912], [2.266, 2.948, 4.813], [2.518, 5.422, 4.269], [0.073, 8.828, 3.144], [1.814, 7.813, 5.609], [6.271, 9.872, 7.482], [0.031, 6.378, 3.903], [7.938, 9.43, 11.262], [2.052, 4.719, 9.21], [7.071, 8.024, 9.183], [8.4, 8.006, 6.492], [10.347, 0.862, 8.065], [9.249, 7.838, 4.091], [8.869, 10.136, 8.879], [11.317, 4.961, 8.713], [11.569, 3.848, 4.558], [8.25, 2.967, 0.611], [4.882, 9.347, 10.26], [9.019, 7.178, 10.958], [2.764, 0.649, 6.041], [1.259, 6.228, 1.643], [2.057, 9.926, 10.002], [11.332, 10.078, 8.21], [5.046, 4.825, 5.048], [11.208, 8.849, 5.773], [4.474, 7.38, 4.938], [9.836, 4.497, 10.981], [4.014, 9.85, 5.518], [3.519, 6.012, 7.237], [1.816, 9.966, 7.079], [1.506, 0.944, 11.58]], "W": [[5.521, 1.43, 1.764], [11.676, 11.551, 6.082], [0.336, 1.259, 4.061], [7.105, 5.025, 10.565], [11.312, 8.761, 10.611]]}}, "notes_on_the_results": {"known_limit": "A later test found that the cells of amorphous Mo₇₅Au₂₀W₅ have partly unmixed. On average, Au is 33% of the atoms in a cell's richer half and 7% in the other, where a random mix would give about 27% and 13%. The means over the cells may therefore depend on their size, and needn't be a uniform film's."}, "run_times": ["tight r²SCAN relaxation in our DFT code, 5 runs (100 atoms): 51 to 149 s each on 16 vCPUs (AMD EPYC, Intel Xeon).", "r²SCAN relaxations in our DFT code at a strain of each sign, 11 runs (100 atoms): 73 to 209 s each on 16 vCPUs (AMD EPYC, Intel Xeon)."]}